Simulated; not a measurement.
{"formula": "Mg14AlSb", "space_group": "P-6m2", "property": "Mössbauer parameters", "of": {"nucleus": "121Sb"}, "method": {"name": "r²SCAN", "program": "dft", "known_error": "In our tests its isomer shifts missed 16 measured ones by 0.5 mm/s on average, and its quadrupole couplings missed 83 measured ones of various elements, three of them Sb's, by 10% in the median."}, "notes": ["The parameters are for atoms at rest. Velocities are for the γ ray of 37.13 keV. The coupling is eQVzz, for the ground level's tabulated quadrupole moment Q of −543 mb (Stone, IAEA, INDC(NDS)-0833, 2021).", "The isomer shift is against InSb, from the density at the nucleus by a straight line that is fitted to the measured shifts of 16 sites. In our tests that line put InSb itself at +0.47 mm/s, and not at zero. How well it ranks similar crystals hasn't been tested.", "Spin–orbit coupling is left out, which can move the gradients at and beside Sb. In our tests it moved some heavy elements' by next to nothing, and Bi's in Bi₂Se₃ by over half."], "caution": "Some of these results are doubtful; see the notes after them.", "values": {"sites": {"Sb": {"isomer_shift_mm_per_s": -0.96, "quadrupole_coupling_mm_per_s": -3.18, "Vzz_1e21_V_per_m2": 7.26, "asymmetry": 0, "Vzz_axis": "along c"}}}, "structure": {"cell": {"a": 6.299, "c": 10.293}, "sites": [["Mg", "2g", 0, 0, 0.2499], ["Mg", "3j", 0.8339, 0.1661, 0], ["Mg", "3k", 0.8337, 0.1663, 0.5], ["Mg", "6n", 0.4999, 0.5001, 0.2451], ["Al", "1c", "1/3", "2/3", 0], ["Sb", "1d", "1/3", "2/3", 0.5]], "relaxed_in": "r²SCAN", "starting_structure": "a calculated one from the Materials Project"}, "ground_state": {"method": "r²SCAN", "program": "dft", "energy_above_hull_meV_per_atom": 59, "magnetic_order": "none"}, "notes_on_the_results": {"notes": ["At Sb, a coarser mesh of k-points changes the quadrupole coupling by 0.26 mm/s.", "By Löwdin's projections, Sb's valence shell holds 1.92 s and 4.70 p electrons, of which the p orbital along the axis of Vzz holds 1.52 electrons, and the two across it 1.59 each on average. These counts move charge from anions to cations, so they compare only between sites with like neighbours, and to about 0.03 electron. In our tests an imbalance of under 0.2 electron followed the gradient poorly. In a few test crystals an s electron was worth about −19 mm/s of shift, and a p electron +1.", "The remaining notes are on the crystal's structure and ground state.", "Learned potentials relaxed some other structures of this formula and put them higher, and DFT didn't calculate them, so one may still be lower."]}, "run_times": {"this_property": ["r²SCAN single point with electric field gradients (16 atoms, 700 k-points): 19 s on 16 vCPUs (Intel Xeon).", "r²SCAN single point with electric field gradients (16 atoms, 320 k-points): 41 s on 4 vCPUs (Intel Xeon).", "r²SCAN single point (16 atoms, 847 k-points): 28 s on 16 vCPUs (Intel Xeon).", "Together these used 15 vCPU-minutes."]}}